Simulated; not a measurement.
{"property": "how strain changes a hop's barrier", "host": "bcc Mo", "formula": "Mo", "defect": "W on a site of Mo paired with a vacancy of Mo", "symbol": "W_Mo–v_Mo", "method": "Plane-wave PAW DFT, in a supercell of 128 sites with 4×4×4 k-points, Methfessel–Paxton smearing of 0.2 eV and the defect's own symmetry, at 0 K and without vibrations, dispersion or spin–orbit coupling. The starts are the lowest form and the highest saddle of the lowest path for long-range travel that a search with elastic bands had found in r²SCAN, without strain and with an older build. That path keeps the vacancy within 4.5 Å of the guest. PBEsol relaxed the atoms to 0.005 eV/Å without strain, and to 0.01 at each strain of the series. The saddle, to twice those forces, came from a minimum-mode search on 2×2×2 k-points that tested its curvature and order once but not its ends, and was mostly followed by relaxations across that mode and our own Newton steps along it. r²SCAN and RPBE each moved the atoms again, without strain. Each method has its own lattice and elastic constants, and its cutoff's middle is 390 eV in PBEsol, 450 eV in r²SCAN and 390 eV in RPBE. Each relaxed cell was searched for lower electronic states of that symmetry. A strained one starts from the unstrained structure and magnetic order, so another form may come lower under strain. Dipoles come from the stress less the perfect supercell's, averaged over the defect's own symmetry.", "known_error": "This kind missed its check against measurements. The main methods missed five measured migration volumes, all small and four of them in metals, by 93% of their mean size on average, and one in its sign. PBEsol came within 15% on average of ten activation volumes of diffusion in Cu, Ag, Au and Al, but those are mostly the vacancy's formation. Five interstitials' anisotropies at rest in bcc metals came within 4% on average, though four were measured only as one range. No compound or saddle's anisotropy was checked. The k-mesh suits the barrier and the migration volume, in which its error mostly cancels, but is coarse for each state's own relaxation volume and dipole. ", "definitions": "Strain and stress are positive in tension. The conventional cell's a lies along x and its b in the plane of x and y, and tensors are listed as xx, yy, zz, yz, xz and xy. The elastic dipole is minus the formation energy's slope in the strain, with the atoms' chemical potentials fixed. The relaxation volume is that energy's slope in the pressure, where 1 Å³ is 6.24 meV/GPa. It's the crystal's change of volume at a fixed number of sites. An atom's listed neighbours are only its nearest, and may leave out bonds that are over about a tenth longer. So these volumes and the series leave out the new site that a vacancy's atom may take elsewhere, which its formation volume and enthalpy would include. The barrier is the saddle's energy over the lowest form's, which needn't lie beside it, and leaves out the defect's formation. The migration dipole is the saddle's less the mean over the lowest form's orientations, and a positive migration volume means that pressure raises the barrier. Under biaxial strain the crystal is a film on the named plane with a free face, and under uniaxial stress a bar along the named direction with free sides, both by linear elasticity. Slopes are for the printed orientation under each equivalent plane or direction. The series takes at each sign the one that lowers the energy most, as if the defect could turn, and does so for the form and the saddle separately, so it gives the easiest copy of this hop, which needn't be enough for long-range travel. The barrier's slopes hold only while a strain splits the lowest form's orientations by less than kT.", "notes": ["Another form lay within 0.15 eV of the lowest, and could fall below it under strain."], "host_crystal": {"space_group": "Im-3m", "a_b_c_Å": {"PBEsol": [3.13, 3.13, 3.13], "r²SCAN": [3.151, 3.151, 3.151], "RPBE": [3.175, 3.175, 3.175]}, "volume_per_atom_Å3": {"PBEsol": 15.33, "r²SCAN": 15.64, "RPBE": 16.0}, "bulk_modulus_GPa": {"PBEsol": 280, "r²SCAN": 272, "RPBE": 249}, "elastic_constants_in_PBEsol_GPa": {"C11": 498, "C12": 171, "C44": 106}}, "lowest_form": {"structure_in_PBEsol": {"point_group_within_0.04_Å": "4mm", "in_words": "One W has 8 Mo at 2.69 to 2.73 Å, and lies on a site of Mo, which in the perfect crystal has 8 neighbours at a mean 2.71 Å. A site of Mo, which in the perfect crystal has 8 neighbours at a mean 2.71 Å, is empty, with 8 Mo at 2.69 Å from its middle.", "nearest_atoms_Å": ["W -1.55 0.00 0.00", "Mo 0.00 1.55 -1.55", "Mo 3.10 1.55 -1.55", "Mo 0.00 1.55 1.55", "Mo 3.10 1.55 1.55", "Mo 0.00 -1.55 -1.55", "Mo 0.00 -1.55 1.55", "Mo 3.10 -1.55 -1.55", "Mo 3.10 -1.55 1.55", "Mo -3.15 -1.56 -1.56", "Mo -3.15 -1.56 1.56", "Mo -3.15 1.56 -1.56", "Mo -3.15 1.56 1.56"]}, "Bader_charges_and_volumes_in_PBEsol": "W -0.19 e and 17.2 Å³", "elastic_dipole_eV": {"PBEsol": [-9.3, -9.4, -9.4, 0.0, 0.0, 0.0], "r²SCAN": [-8.9, -9.0, -9.0, 0.0, 0.0, 0.0], "RPBE": [-8.1, -8.2, -8.2, 0.0, 0.0, 0.0]}, "relaxation_volume_Å3": {"PBEsol": -5.4, "r²SCAN": -5.3, "RPBE": -5.3}}, "saddle": {"structure_in_PBEsol": {"point_group_within_0.04_Å": "3m", "in_words": "One W has 6 Mo at 2.64 to 2.67 Å, and lies 1.21 Å from a site of Mo, which in the perfect crystal has 8 neighbours at a mean 2.71 Å. A site of Mo, which in the perfect crystal has 8 neighbours at a mean 2.71 Å, is empty, with 1 W at 1.51 Å and 7 Mo at 2.64 to 2.75 Å from its middle.", "nearest_atoms_Å": ["W 0.43 0.43 -0.43", "Mo 2.76 -0.46 0.46", "Mo -1.96 -1.96 -1.10", "Mo -0.46 2.76 0.46", "Mo 1.10 -1.96 1.96", "Mo -1.96 1.10 1.96", "Mo -0.46 -0.46 -2.76", "Mo -2.03 1.15 -1.15", "Mo 1.15 1.15 2.03", "Mo 1.15 -2.03 -1.15", "Mo -2.00 -2.00 2.00"]}, "Bader_charges_and_volumes_in_PBEsol": "W +0.02 e and 19.1 Å³", "elastic_dipole_eV": {"PBEsol": [-9.7, -9.7, -9.7, 2.3, 2.3, -2.3], "r²SCAN": [-8.8, -8.8, -8.8, 2.2, 2.2, -2.2], "RPBE": [-8.0, -8.0, -8.0, 2.0, 2.0, -2.0]}, "relaxation_volume_Å3": {"PBEsol": -5.5, "r²SCAN": -5.2, "RPBE": -5.1}}, "hop": {"largest_moves_between_its_ends": "W by (1.6, 1.6, -1.6) Å", "barrier_eV": {"PBEsol": 1.54, "r²SCAN": 1.71, "RPBE": 1.49}, "migration_dipole_eV": {"PBEsol": [-0.3, -0.3, -0.3, 2.3, 2.3, -2.3], "r²SCAN": [0.2, 0.2, 0.2, 2.2, 2.2, -2.2], "RPBE": [0.2, 0.2, 0.2, 2.0, 2.0, -2.0]}, "migration_volume_Å3": {"PBEsol": -0.1, "r²SCAN": 0.1, "RPBE": 0.1}, "slopes_of_the_barrier": {"meV_per_%_of_biaxial_strain": {"(1 1 0), (1 0 -1), (0 1 -1)": {"PBEsol": -41, "r²SCAN": -44, "RPBE": -41}, "(1 -1 0), (1 0 1), (0 1 1)": {"PBEsol": 46, "r²SCAN": 40, "RPBE": 36}}, "meV_per_%_of_strain_under_uniaxial_stress": {"[1 0 0], [0 1 0], [0 0 1]": {"PBEsol": 1, "r²SCAN": -1, "RPBE": -1}}}, "classical_rates_with_an_assumed_prefactor_of_1e13_per_s": {"at_400_°C": {"log10_of_hops_per_s": {"PBEsol": 1.5, "r²SCAN": 0.2, "RPBE": 1.8}, "factor_at_1_GPa_of_pressure": {"PBEsol": 1.0, "r²SCAN": 0.99, "RPBE": 0.98}, "range_of_the_methods_in_decades": 1.6}}}, "agreement_of_the_methods": "Each of the defect's volumes and slopes has 3 methods. Of the 4 that aren't close to zero, they agree on every sign, and their range is a median 8% of the largest size.", "series_in_PBEsol": {"hydrostatic_pressure": {"volume_change_%": [-1.5, 0.0, 1.5], "pressure_GPa": [4.34, 0.0, -4.06], "lowest_form": {"mean_distance_from_W_to_its_8_nearest_Mo_Å": [2.694, 2.708, 2.722], "mean_distance_from_an_empty_site_of_Mo_to_its_neighbours_Å": [2.672, 2.689, 2.707]}, "saddle": {"mean_distance_from_W_to_its_6_nearest_Mo_Å": [2.64, 2.654, 2.667], "mean_distance_from_an_empty_site_of_Mo_to_its_neighbours_Å": [2.533, 2.548, 2.564]}, "barrier_eV": [1.531, 1.536, 1.539]}, "biaxial_strain_on_(1 1 0)_unless_another_is_named": {"strain_%": [-2.0, -1.0, 0.0, 1.0, 2.0], "stress_GPa": [-10.17, -4.84, 0.0, 4.36, 8.28], "volume_change_per_unit_strain": 1.09, "lowest_form": {"plane": ["(1 1 0)", "(1 1 0)", null, "(0 1 -1)", "(0 1 -1)"], "mean_distance_from_W_to_its_8_nearest_Mo_Å": [2.687, 2.698, 2.708, 2.718, 2.728], "mean_distance_from_an_empty_site_of_Mo_to_its_neighbours_Å": [2.662, 2.676, 2.689, 2.702, 2.715]}, "saddle": {"plane": ["(1 -1 0)", "(1 -1 0)", null, "(1 1 0)", "(1 1 0)"], "mean_distance_from_W_to_its_6_nearest_Mo_Å": [2.645, 2.651, 2.654, 2.668, 2.683], "mean_distance_from_an_empty_site_of_Mo_to_its_neighbours_Å": [2.52, 2.538, 2.548, 2.556, 2.564]}, "barrier_eV": [1.413, 1.481, 1.536, 1.487, 1.422]}, "uniaxial_stress_along_[1 0 0]_unless_another_is_named": {"strain_%": [-1.0, 0.0, 1.0], "stress_GPa": [-4.2, 0.0, 4.0], "volume_change_per_unit_strain": 0.49, "lowest_form": {"direction": ["[0 1 0]", null, "[1 0 0]"], "mean_distance_from_W_to_its_8_nearest_Mo_Å": [2.703, 2.708, 2.712], "mean_distance_from_an_empty_site_of_Mo_to_its_neighbours_Å": [2.683, 2.689, 2.695]}, "saddle": {"mean_distance_from_W_to_its_6_nearest_Mo_Å": [2.649, 2.654, 2.658], "mean_distance_from_an_empty_site_of_Mo_to_its_neighbours_Å": [2.543, 2.548, 2.553]}, "barrier_eV": [1.528, 1.536, 1.531]}}, "run_times": ["PBEsol relaxation and search for lower states of the perfect supercell, in the DFT code (128 atoms): 115 s on 32 vCPUs (AMD EPYC).", "PBEsol relaxation and search for lower states, in the DFT code (127 atoms): 1,075 s on 32 vCPUs (AMD EPYC).", "PBEsol relaxations and searches for lower states under strain of the perfect supercell, in the DFT code, 6 runs (128 atoms): 146 to 1,247 s each on 32 vCPUs (AMD EPYC).", "PBEsol relaxations and searches for lower states under strain, in the DFT code, 3 runs (127 atoms): 2,209 to 4,805 s each on 32 vCPUs (AMD EPYC).", "PBEsol saddle search, in the DFT code, 2 runs: 563 to 586 s each on 32 vCPUs (AMD EPYC).", "PBEsol saddle search and search for lower states, in the DFT code (127 atoms): 5,121 s on 32 vCPUs (AMD EPYC).", "PBEsol saddle searches and searches for lower states under strain, in the DFT code, 3 runs (127 atoms): 1,322 to 5,667 s each on 32 vCPUs (AMD EPYC).", "r²SCAN relaxation and search for lower states of the perfect supercell, in the DFT code (128 atoms): 70 s on 32 vCPUs (AMD EPYC).", "r²SCAN relaxation and search for lower states, in the DFT code (127 atoms): 890 s on 32 vCPUs (Intel Xeon).", "r²SCAN saddle search and search for lower states, in the DFT code (127 atoms): 1,031 s on 32 vCPUs (AMD EPYC).", "RPBE relaxation and search for lower states of the perfect supercell, in the DFT code (128 atoms): 49 s on 32 vCPUs (AMD EPYC).", "RPBE relaxation and search for lower states, in the DFT code (127 atoms): 351 s on 32 vCPUs (AMD EPYC).", "RPBE saddle search and search for lower states, in the DFT code (127 atoms): 595 s on 32 vCPUs (AMD EPYC)."]}